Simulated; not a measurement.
{"formula": "Bi2Se3", "space_group": "Pnma", "property": "point defect", "of": {"defect": "Se on Bi's site", "site": ["Bi", "4c", 0.0147, 0.25, 0.171]}, "method": {"name": "DD-RSH-CAM supercell at one k-point, with the atoms held where r²SCAN+rVV10 left them after a search in PBEsol, and corrected for its size", "program": "VASP 6.6.1, with our DFT code for the band gap and the permittivities, and pydefect 0.10.1 for the correction", "known_error": "This sort of defect wasn't checked systematically, but donors' levels deeper than 0.1 eV were 0.4 eV from measured ones on average, and anion vacancies' 0.2 eV."}, "notes": ["Charges from +1 to −1 were calculated, in a supercell of 60 atoms whose images lie 11.5 Å apart. There, at one mean-value k-point, away from Γ, VASP relaxed eleven defect structures with PBEsol, and then, with r²SCAN+rVV10, the best at each charge that the defect held. A relaxation stops, often at its first step in the second functional, once it is predicted to gain under 4 meV more in the first or 8 meV in the second, and that gain is counted. One that runs out of steps may have up to 50 meV left. The size correction (after Kumagai and Oba) uses a static permittivity of 19 to 109 by axis. Of two sites it is on the one that is lowest at a charge of +1, by 0.05 eV in PBEsol. Its other charges were started only there, and on another site its levels may differ.", "The remaining notes are on the crystal's structure and ground state.", "A real form can lie above another if it is made at high pressure or temperature. DFT can also misrank two forms, as r²SCAN puts rutile above anatase, and hcp Co above bcc.", "Without spin–orbit coupling, the gap in r²SCAN+rVV10 of a compound of Pb, Bi or Po can be far wider than the real one, as it is in PbTe and Bi₂Te₃.", "With spin–orbit coupling a gap in r²SCAN+rVV10 is usually too narrow, so it needn't be nearer the real one than the gap without."], "caution": "Some of these results are doubtful; see the notes after them.", "values": {"host_band_gap_eV": 1.47, "stable_charges": [1, -1], "transition_levels": [{"charges": "+1/-1", "above_valence_band_eV": 0.72, "below_conduction_band_eV": 0.75}]}, "structure": {"cell": {"a": 11.963, "b": 4.121, "c": 11.541}, "sites": [["Bi", "4c", 0.0147, 0.25, 0.171], ["Bi", "4c", 0.3449, 0.25, 0.9614], ["Se", "4c", 0.0534, 0.25, 0.633], ["Se", "4c", 0.2161, 0.25, 0.3027], ["Se", "4c", 0.3745, 0.25, 0.5531]], "relaxed_in": "r²SCAN+rVV10", "starting_structure": "a measured one from the Crystallography Open Database"}, "ground_state": {"method": "r²SCAN+rVV10", "program": "our DFT code", "energy_above_hull_meV_per_atom": 11, "magnetic_order": "none"}, "notes_on_the_results": {"notes": ["VASP then ran DD-RSH-CAM on three of the defect's structures and on the perfect cell, with the atoms held. Those are the states that were stable in r²SCAN or might become so, and the hybrid hasn't tested any other charge. The valence-band top is the perfect cell's highest level, moved by r²SCAN's step from its k-point to the true top, and the gap of 1.5 eV is DD-RSH-CAM's by our DFT code. These values leave out spin–orbit coupling, which narrows the ground state's gap by 0.48 eV. DD-RSH-CAM's share of exact exchange falls from 100% at short range to 7% at long range, which is the inverse of the crystal's electronic permittivity, and is half way between at 0.4 Å.", "As the Fermi level rises through the gap, the defect's charge goes from +1 to −1. (+1/−1) lies 0.72 eV above the valence-band top and 0.75 eV below the conduction-band bottom. It takes more than one electron at once (negative U), and there the charge 0 lies 0.23 eV higher.", "Counting from the valence-band top, the study from r²SCAN+rVV10's energies, in HSE06's gap of 1.5 eV, has (+1/−1) at 0.65 eV. That puts (+1/−1) 0.88 eV below HSE06's conduction-band bottom.", "At a charge of +1, it has 5 Se at 2.42 to 3.32 Å, where Bi had 6 Se at 2.80 to 3.17 Å (of which 1 Se is now 3.33 Å away), and lies 0.5 Å off the site. At a charge of −1, it has 3 Se at 2.42 to 3.12 Å, where Bi had 6 Se at 2.80 to 3.17 Å (of which 3 Se are now 3.80 to 4.01 Å away), and lies 1.2 Å off the site.", "At a charge of +1, DD-RSH-CAM leaves a force of 0.7 eV/Å, net of any in the perfect cell, on an atom, so that state might gain up to some tenths of an eV by relaxing.", "Places off the site weren't searched at a charge of +1, and so small an ion may lie lower at one. Only the nearest neighbours are listed, so longer bonds may be left out.", "The remaining notes are on the crystal's structure and ground state.", "The crystal lies 11 meV per atom above another structure of this formula, a measured one (COD 9011965) in space group R-3m.", "The ground state's band edges weren't searched for again with spin–orbit coupling, so its gap with that may be too wide."]}, "run_times": {"this_property": ["Our DFT code, r²SCAN DFPT permittivity and Born charges with their ground state (20 atoms, 40 k-points, further k-points of its own for the field's response): 2.7 min on 16 vCPUs (AMD EPYC).", "Our DFT code, RPA@r²SCAN dielectric matrix at one q-point with its ground state (20 atoms, 2 k-points, 2,373 empty bands, 100 eV screening cutoff): 1.8 min on 16 vCPUs (AMD EPYC).", "Our DFT code, DD-RSH-CAM single point (20 atoms, 32 k-points): 4.0 min on 32 vCPUs (AMD EPYC).", "Our DFT code, DD-RSH-CAM's screened stand-in single point with band energies (20 atoms, 32 k-points, bands at 5 k-points): 5.9 min on 32 vCPUs (AMD EPYC).", "Our DFT code, r²SCAN single point (20 atoms, 20 k-points): 21 s on 4 vCPUs (AMD EPYC).", "Our DFT code, r²SCAN single point (20 atoms, 84 k-points): 16 s on 16 vCPUs (AMD EPYC).", "Our DFT code, r²SCAN single point with band energies, 4 runs (20 atoms, 20 k-points): from 13 s (bands at 22 k-points) to 20 s (bands at 55 k-points) on 16 vCPUs (AMD EPYC), summing to 68 s.", "Our DFT code, r²SCAN single point with band energies (20 atoms, 32 k-points, bands at 4 k-points): 22 s on 4 vCPUs (AMD EPYC).", "Our DFT code, HSE06 single point with band energies (20 atoms, 32 k-points, bands at 5 k-points): 4.8 min on 32 vCPUs (AMD EPYC).", "Our DFT code, r²SCAN DFPT Γ-point phonons, permittivity and Born charges with their ground state (20 atoms, 40 k-points, further k-points of its own for the field's response): 4.8 min on 16 vCPUs (AMD EPYC).", "pydefect, finite-size charge corrections, 12 runs: 2 to 3 s each on 4 vCPUs, summing to 25 s.", "Its runs, timed or not, include those on the perfect crystal, and the semilocal search for the defect's structures."]}}